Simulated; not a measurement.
{"formula": "Hf4Co2Al5", "space_group": "P2/m", "property": "Bader charges", "method": {"name": "r²SCAN, with Bader's analysis of the density", "program": "our DFT code", "known_error": "In our tests on over 100 crystals, our DFT code's and VASP's mean charges of an element differed by 0.01 e in the median, and by about 0.3 e at most, in perchlorates, where our DFT code's match a calculation with all the electrons."}, "notes": ["Sites are numbered by element in the order of the structure's list, and are given only where an element's atoms differ by 0.05 e or more.", "A Bader charge is not an oxidation state: in a salt it's usually smaller, and in an alloy it also counts how the atoms share the space.", "Our own script averages the atoms' charges, and gives any maximum of the density on a bond between two like atoms of a non-metal or metalloid to those atoms.", "Electrons between the atoms, as in an electride, count as an atom's unless the density has a maximum there.", "The values leave out spin–orbit coupling.", "The remaining notes are on the crystal's structure and ground state.", "r²SCAN puts the magnetic metals Cr, Fe and Co too low in energy beside many of their compounds, so one that has been made can seem unstable, most of all where that element is among its competing phases.", "r²SCAN can give a metal moments that are too large, or that the real one lacks, and can choose the wrong order."], "structure": {"cell": {"a": 6.941, "b": 3.143, "c": 8.733, "beta": 94.25}, "sites": [["Hf", "2m", 0.2758, 0, 0.5563], ["Hf", "2m", 0.3287, 0, 0.1358], ["Co", "2n", 0.4275, 0.5, 0.3587], ["Al", "1b", 0, 0.5, 0], ["Al", "2n", 0.0491, 0.5, 0.3155], ["Al", "2n", 0.3205, 0.5, 0.8461]], "relaxed_in": "r²SCAN", "starting_structure": "a calculated one from the Alexandria database"}, "values": {"mean_charges_e": {"Hf": 1.23, "Co": -1.83, "Al": -0.25}, "charges_of_unlike_sites_e": {"Hf1": 1.31, "Hf2": 1.16, "Al1": -0.6, "Al2": -0.21, "Al3": -0.13}, "mean_basin_volumes_Å3": {"Hf": 15.4, "Co": 18.0, "Al": 18.5}}, "ground_state": {"method": "r²SCAN", "program": "our DFT code", "energy_above_hull_meV_per_atom": 109, "magnetic_order": "antiferromagnetic"}, "run_times": {"this_property": ["Our DFT code, r²SCAN single point with Bader charges (22 atoms, 240 k-points, spin-polarised): 2.4 min on 16 vCPUs (Intel Xeon)."]}}